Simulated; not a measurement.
{"formula": "Eu5Re2O12", "space_group": "C2/m", "property": "Mössbauer parameters", "of": {"nucleus": "151Eu"}, "method": {"name": "r²SCAN", "program": "dft", "known_error": "In our tests its isomer shifts missed 26 measured ones by 1.3 mm/s on average, of a range of 14."}, "notes": ["The parameters are for atoms at rest. Velocities are for the γ ray of 21.54 keV. The coupling is eQVzz, for the ground level's tabulated quadrupole moment Q of +903 mb (Stone, IAEA, INDC(NDS)-0833, 2021). A site's number counts its element's sites in the structure's order.", "The isomer shift is against EuF₃, from the density at the nucleus by a straight line that is fitted to the measured shifts of 26 sites. It spreads the shifts of Eu(II) about half as widely again as they are measured. For Eu(III) it has held only in oxides and a fluoride. Beside Cl and Br, r²SCAN left that ion partly divalent, and its shift 4 mm/s too low. We haven't compared this nucleus's calculated couplings with measured ones.", "Spin–orbit coupling is left out, which can move the gradients at and beside Eu and Re. In our tests it moved some heavy elements' by next to nothing, and Bi's in Bi₂Se₃ by over half.", "The gradients are those of the magnetic state, whose order, uneven filling of the orbitals or slight distortion can give a site a gradient or an asymmetry that the structure's symmetry forbids.", "In a metal, Eu that is really trivalent or of intermediate valence can come out too nearly divalent, with a shift that is several mm/s too low.", "The remaining notes are on the crystal's structure and ground state.", "r²SCAN can make the volume of a compound of divalent Eu 5% too small. It also binds trivalent Eu too weakly, by about 0.6 eV for each Eu atom beyond its usual error, in our test against measurement.", "r²SCAN can choose the wrong magnetic order in a metal."], "caution": "The crystal's structure or ground state is in some doubt; see the notes after the results.", "structure": {"cell": {"a": 12.701, "b": 5.738, "c": 7.794, "beta": 108.04}, "sites": [["Eu", "2a", 0, 0, 0], ["Eu", "4i", 0.3061, 0, 0.1372], ["Eu", "4i", 0.3154, 0, 0.6807], ["Re", "4h", 0, 0.2197, 0.5], ["O", "4i", 0.0018, 0, 0.6949], ["O", "4i", 0.4985, 0, 0.3349], ["O", "8j", 0.1554, 0.2513, 0.0772], ["O", "8j", 0.1545, 0.2485, 0.5745]], "relaxed_in": "r²SCAN", "starting_structure": "a guess, made by putting other elements into another crystal's structure, and relaxing or resizing it with learned potentials"}, "values": {"sites": {"Eu1": {"isomer_shift_mm_per_s": -2.5, "quadrupole_coupling_mm_per_s": null}, "Eu2": {"isomer_shift_mm_per_s": -1.7, "quadrupole_coupling_mm_per_s": null}, "Eu3": {"isomer_shift_mm_per_s": -3.0, "quadrupole_coupling_mm_per_s": null}}, "mean_isomer_shift_mm_per_s": -2.4}, "ground_state": {"method": "r²SCAN", "program": "dft", "energy_above_hull_meV_per_atom": 0, "magnetic_order": "ferromagnetic"}, "notes_on_the_results": {"notes": ["At Eu1 the quadrupole coupling comes out as 18.69 mm/s in size. That isn't given as a value, since a coarser mesh of k-points changes it by 14.34 mm/s.", "At Eu2 the calculation gives a quadrupole coupling eQVzz of −10.68 mm/s, from Vzz = −8.50 at 43° to its shortest bond (to O) and η = 0.28 (a coarser mesh of k-points changes it by 1.21 mm/s), with Vzz in 10²¹ V/m².", "At Eu3 the calculation gives a quadrupole coupling eQVzz of +7.35 mm/s, from Vzz = +5.85 along b and η = 0.96 (a coarser mesh of k-points changes it by 0.71 mm/s), with Vzz in 10²¹ V/m².", "No quadrupole coupling is given as a value, since the f shell isn't half full, and this calculation can't be relied on for which of its orbitals are filled.", "No hyperfine field is given, since in our tests at Eu and Gd its contact part was 3 to 8 times the whole measured field.", "The remaining notes are on the crystal's structure and ground state.", "Its Eu has a moment of about 6 μB, which marks it as trivalent, or nearly so. The real trivalent ion has no moment in its ground state, since its orbital moment, which is left out here, cancels its spin. r²SCAN also puts its one empty majority-spin 4f level at or just above the Fermi level, which closes any real gap or makes it far too narrow.", "r²SCAN puts europium's filled 4f states too high, which often closes a gap, and then makes its magnetic order unreliable. In that functional the crystal's electrons nearly fill whole bands, so the real one may well be a semiconductor."]}, "run_times": {"this_property": ["r²SCAN single point with electric field gradients, 2 runs (19 atoms, spin-polarised): 3.3 min (336 k-points) and 8.0 min (784 k-points) on 16 vCPUs."]}}